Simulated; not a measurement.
{"formula": "Bi14WO24", "space_group": "P1", "property": "spin–orbit splittings at the band edges", "method": {"name": "r²SCAN with spin–orbit coupling", "program": "dft", "known_error": "In our tests on 11 semiconductors with no atom heavier than tellurium, r²SCAN's split-off energies were typically 5% under the measured ones (in Carrier and Wei, arXiv:cond-mat/0403409), while its gaps are usually too narrow, and its spin splittings have had only one test against measurement (Sakano et al., arXiv:1205.3005)."}, "notes": ["The bands, and so the gap, were made self-consistent with spin–orbit coupling, with no atom moved.", "Coordinates of k are in the reciprocal axes of the conventional cell.", "The remaining notes are on the crystal's structure and ground state.", "With spin–orbit coupling a gap in r²SCAN is usually too narrow, so it needn't be nearer the real one than the gap without."], "caution": "The crystal's structure or ground state is in some doubt; see the notes after the results.", "values": {"r²SCAN_gap_without_the_coupling_eV": 3.15, "r²SCAN_gap_with_the_coupling_eV": 2.83, "valence_top_at": "near k = (0.04, 0.04, −0.29)", "conduction_bottom_at": "near k = (0.42, −0.5, 0.04)", "valence_spin_splitting_meV": 51, "conduction_spin_splitting_meV": 18, "conduction_spin_splitting_coefficient_α_eV_Å": 0.2}, "structure": {"cell": {"a": 8.773, "b": 8.8, "c": 10.597, "alpha": 114.23, "beta": 114.21, "gamma": 89.84}, "sites": [["Bi", "1a", 0, 0, 0], ["Bi", "1a", 0.0245, 0.4951, 0.3381], ["Bi", "1a", 0.0817, 0.9403, 0.6553], ["Bi", "1a", 0.1195, 0.4359, 0.0056], ["Bi", "1a", 0.2098, 0.872, 0.3162], ["Bi", "1a", 0.2791, 0.3493, 0.6588], ["Bi", "1a", 0.3452, 0.7786, 0.0061], ["Bi", "1a", 0.4249, 0.2823, 0.3375], ["Bi", "1a", 0.4896, 0.7442, 0.6555], ["Bi", "1a", 0.6183, 0.6896, 0.3416], ["Bi", "1a", 0.6874, 0.1558, 0.6603], ["Bi", "1a", 0.7745, 0.6607, -0.0007], ["Bi", "1a", 0.8266, 0.0866, 0.3356], ["Bi", "1a", 0.9086, 0.5609, 0.6925], ["W", "1a", 0.54, 0.1918, 0.9698], ["O", "1a", 0.0141, 0.6211, 0.1609], ["O", "1a", 0.0412, 0.033, 0.4832], ["O", "1a", 0.0638, 0.403, 0.5131], ["O", "1a", 0.1016, 0.8205, 0.8466], ["O", "1a", 0.1576, 0.518, 0.846], ["O", "1a", 0.1776, 0.3402, 0.244], ["O", "1a", 0.2252, 0.7109, 0.4849], ["O", "1a", 0.2555, 0.9786, 0.1557], ["O", "1a", 0.3127, 0.6776, 0.1627], ["O", "1a", 0.3793, 0.222, 0.4908], ["O", "1a", 0.4244, 0.3452, 0.0391], ["O", "1a", 0.4349, 0.5921, 0.7539], ["O", "1a", 0.4428, 0.0998, 0.7641], ["O", "1a", 0.5566, 0.8886, 0.494], ["O", "1a", 0.5527, 0.5485, 0.5], ["O", "1a", 0.5371, 0.0273, 0.0267], ["O", "1a", 0.6703, 0.8464, 0.245], ["O", "1a", 0.7538, 0.2874, 0.0369], ["O", "1a", 0.7362, 0.2216, 0.5088], ["O", "1a", 0.7988, 0.7623, 0.8463], ["O", "1a", 0.8593, 0.4635, 0.8468], ["O", "1a", 0.8854, 0.7263, 0.5078], ["O", "1a", 0.9345, 0.0957, 0.7559], ["O", "1a", 0.9517, 0.9145, 0.154]], "relaxed_in": "r²SCAN", "starting_structure": "a calculated one from the Materials Project"}, "ground_state": {"method": "r²SCAN", "program": "dft", "energy_above_hull_meV_per_atom": 5, "magnetic_order": "none"}, "notes_on_the_results": {"notes": ["Without the coupling, neither edge is a threefold level that lies clear of the other bands, so no split-off energy is given.", "Spins at the valence edge: the band's two branches lie 51 meV apart. The edge lies 0.186 Å⁻¹ from the zone-boundary point k = (0, 0, 0.5), where time reversal makes them meet, and 48 meV higher than the band there. The mean of the two branches is higher at the edge too, and without the coupling the edge already lies 0.20 Å⁻¹ from that point. So it has been moved by something besides the splitting, and no linear coefficient describes it. Close to that point the band's branches part by 2αk, with α of 0.35 eV Å roughly along [2 2 3], 0.19 roughly along [0 1 0], and 0.12 at right angles to both, which doesn't count as the edge's.", "Spins at the conduction edge: the band's two branches lie 18 meV apart. The edge lies 0.060 Å⁻¹ from the zone-boundary point k = (0.5, −0.5, 0), where time reversal makes them meet, and 3.7 meV lower than the band there. Near that point they part by 2αk, with a linear coefficient α of 0.20 eV Å roughly along [2 −3 −2], 0.12 roughly along [1 3 −1], and next to nothing at right angles to both. The spins mix Rashba's pattern with Dresselhaus's. Their component along any one axis makes up at most 71% of their squared length, with each direction of k weighted by its splitting squared. Rashba's pattern makes up 29% of the spins' squared length, with the same weights.", "The remaining notes are on the crystal's structure and ground state.", "The crystal's relaxation moved far from the starting structure.", "Learned potentials relaxed some other structures of this formula and put them higher, and DFT didn't calculate them, so one may still be lower.", "The ground state's band edges weren't searched for again with spin–orbit coupling, so its gap with that may be too wide.", "Without spin–orbit coupling, a wide gap in r²SCAN of an oxide of Bi is typically within about 10% of the measured edge of absorption."]}, "run_times": {"this_property": ["r²SCAN+SOC single point with band energies (39 atoms, 3×3×3 k-mesh, with a search for the band edges over many further k-points): 5.5 min on 16 vCPUs (AMD EPYC)."]}}